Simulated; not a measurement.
{"what": "The least recoil energy that knocks Zr off a surface, as in sputtering and in the ion step of plasma atomic layer etching", "surface": "a rearranged form of bare monoclinic ZrO₂(001)", "kick": "It's given to the Zr atom, along the outward normal.", "series": "Other records change the material, its ending, the modifier, its coverage, the kicked atoms or the angle.", "method": "Born–Oppenheimer molecular dynamics in plane-wave PAW DFT, with r²SCAN in VASP, a cutoff of 400 eV and no dipole correction. It has Γ alone, Gaussian smearing of 0.08 eV, whose free energy it follows, and the PAW files O and Zr_sv.", "search": "The kicked atoms are given one common velocity, and the rest start still, at 0 K. Velocity Verlet moves them on VASP's forces, with no thermostat and a time step that keeps each move under about 0.1 Å. As bonds stretch, the electrons are solved again from spin-polarised starts, and a lower state is taken. A trial near the threshold then goes back to about where that state became the lower. The energy that it still gains is added to the outward motion of the kicked atoms and their ligands. A trial ends once the leading atom has turned back, or has come clear, with whatever it carries, by 2.5 Å more than the covalent radii's sum and at least 4 Å, or by 0.8 Å less once it's over the whole slab and pulled by under 0.2 eV/Å. One that does neither in 1.6 ps or 700 steps, or that nears the slab's next image, counts as not leaving. One that is clear counts as leaving if it has energy to spare. That is its kinetic energy along the normal, less the binding that remains and the numerical drift of the total energy, of which a hot molecule, or one with atoms that weren't kicked, is charged only its rise's share. The binding comes from the slab and the fragment calculated apart, each neutral and as it stands. Kicks are tried until one that takes it off and one that doesn't lie within 6%. That assumes that a stronger kick never does less, which can fail where the atom runs into others or can take them with it. Where that seemed likely, a weaker kick was tried too.", "limits": "This is one site and one direction, and counts only the first flight. What leaves is taken to be neutral, and the electrons stay in their lowest state that was found. Their total spin is free to change, which a real flight may be too quick for, and would then cost more. There are no vibrations, which would spread the threshold, and no spin–orbit coupling, which would lower it for a heavy open-shell atom. It isn't the ion energy at which sputtering begins, since an ion passes on only part of its energy, and that has to be turned outwards.", "check_against_measurements": "Three thresholds in r²SCAN were checked against electron-beam damage. A threshold's largest part is the energy to free an atom, which was checked by 24 elements' cohesive energies, without zero-point or spin–orbit terms. In r²SCAN those are a mean of 0.36 eV (6%) off, and the differences between elements 0.51 eV (25%), of which 94% have the right sign. The three thresholds meet the marks that were set beforehand, and those differences miss theirs, of 20%. Neither check has a surface of this sort, so it's unchecked.", "slab": "Zr₃₂O₆₄, over 107 Å². The slab was cut from the bulk crystal, with 4 trilayers, of which the lowest is held. Its back is bare and relaxed. All that, and any count in its name, describes the surface as it was first made. A further search with nothing added, on learned potentials and then in DFT, found a rearranged form, which is the start here. Its energy against the first, in eV a cell, is -0.31 in r²SCAN+rVV10, -0.10 in RPBE and -0.19 in rev-vdW-DF2. Back bonds broken: 2 Zr–O. New ones: 2 Zr–O. A real surface needn't have this form. Its lattice is r²SCAN+rVV10's, from our DFT code. Its free atoms were relaxed in r²SCAN in VASP, to a largest force of 0.04 eV/Å.", "threshold_in_r²SCAN": {"eV": 12.2, "between_eV": [11.97, 12.57], "found": "where the spare energy vanishes, by interpolation", "the_Zr_leaves_just_above_it_as": "ZrO₂"}, "the_kicked_atoms": {"about": "In r²SCAN, before the kick. Bonds are judged by distance, up to 1.25 times the covalent radii's sum, but none is counted between a compound's cations, and only one for an H on a non-metal. Bader's charges scatter by about 0.1 e between like atoms.", "kicked_mass_Da": 91.2, "depth_of_the_Zr_under_the_highest_atom_Å": 0.92, "bonds_to_the_rest_Å": {"Zr–O": [1.94, 2.02, 2.08, 2.13, 2.2]}, "in_the_way": "Going straight, a kicked Zr would pass 1.70 Å from O 57. They're 1.94 Å apart at rest, and their covalent radii sum to 2.41. That atom is carried off too.", "Bader_charges_e": {"the_kicked_Zr": 2.58, "mean_of_the_atoms_that_hold_it": {"O": -1.3}}, "the_slab's_gap_on_these_k_points_eV": 4.03}, "frozen_removal_energy": {"about": "The energy to take the kicked atoms far away with every atom frozen, theirs and the slab's, as single points on the r²SCAN structure. The slab and the free atoms are each neutral, and each the lowest that a few starting spins led to. The other methods start from r²SCAN's electronic states, and only rVV10 has long-range dispersion. Nothing relaxes, so it's more than a desorption energy.", "eV": {"r²SCAN": 22.19, "r²SCAN+rVV10": 22.49, "PBEsol": 22.93, "RPBE": 20.68, "HSE06": 22.53}, "the_methods": "agree that it costs energy", "spread_eV": 2.25, "spread_%_of_r²SCAN's": 10.1, "moments_in_r²SCAN_μB": {"free Zr": 4, "the slab that is left": 3.99}, "note": "That is r²SCAN's lowest state of the free atom, but the real one's has 2 unpaired electrons, by ASE's table."}, "trials_in_r²SCAN": [{"kick_eV": 11.29, "outcome": "the Zr turned back", "after_fs": 282, "steps_calculated": 100, "highest_rise_Å": 3.9, "drift_of_the_total_energy_%_of_the_kick": 3.7}, {"kick_eV": 11.97, "outcome": "ZrO₂ comes clear, but would fall back", "after_fs": 256, "steps_calculated": 93, "highest_rise_Å": 4.71, "spare_eV": -0.27, "drift_of_the_total_energy_%_of_the_kick": 3.9}, {"kick_eV": 12.57, "outcome": "ZrO₂ leaves", "after_fs": 239, "steps_calculated": 89, "highest_rise_Å": 5.18, "binding_that_remains_eV": 0.33, "drift_of_the_total_energy_%_of_the_kick": 3.0}, {"kick_eV": 13.21, "outcome": "ZrO₂ leaves", "after_fs": 196, "steps_calculated": 76, "highest_rise_Å": 5.11, "kinetic_energy_along_the_normal_eV": 1.7, "binding_that_remains_eV": 0.34, "spare_eV": 1.17, "drift_of_the_total_energy_%_of_the_kick": 1.9}, {"kick_eV": 14.58, "outcome": "ZrO₂ leaves", "after_fs": 152, "steps_calculated": 63, "highest_rise_Å": 4.94, "kinetic_energy_along_the_normal_eV": 3.23, "binding_that_remains_eV": 0.24, "spare_eV": 2.8, "drift_of_the_total_energy_%_of_the_kick": 1.4}, {"kick_eV": 18.82, "outcome": "ZrO₂ leaves", "after_fs": 111, "steps_calculated": 58, "highest_rise_Å": 4.75, "kinetic_energy_along_the_normal_eV": 7.19, "binding_that_remains_eV": 0.19, "spare_eV": 6.85, "drift_of_the_total_energy_%_of_the_kick": 0.9}, {"kick_eV": 31.36, "outcome": "ZrO₂ leaves", "after_fs": 72, "steps_calculated": 54, "highest_rise_Å": 4.57, "kinetic_energy_along_the_normal_eV": 17.81, "binding_that_remains_eV": 0.33, "spare_eV": 17.33, "drift_of_the_total_energy_%_of_the_kick": 0.5}], "the_slowest_flight_that_left": {"about": "In r²SCAN, after the kick of 12.57 eV. The rise, the kinetic energy and the pull are along the normal, for the centre of mass of the kicked atoms with any ligands that hung on them, less any that have broken away. Their moment is that within the PAW spheres, which hold only part of it.", "columns": ["fs", "rise_Å", "kinetic_energy_eV", "the_cell's_potential_energy_eV", "pull_back_eV_per_Å", "moment_μB"], "rows": [[10.17, 0.51, 10.88, 1.52, 5.1, 0.0], [22.06, 1.04, 8.28, 3.28, 4.51, 0.0], [35.79, 1.58, 6.08, 4.81, 3.58, 0.0], [48.92, 2.02, 4.96, 6.42, 1.54, 0.0], [66.3, 2.55, 3.44, 7.71, 4.57, 0.0], [86.32, 3.01, 2.23, 8.54, -1.15, 0.0], [110.25, 3.51, 1.5, 9.23, 2.88, 0.0], [140.15, 4.05, 1.33, 9.77, 4.45, 0.0], [174.64, 4.51, 0.84, 9.92, 2.42, 0.0], [220.82, 5.02, 0.58, 10.23, 1.86, 0.0]], "hardest_pull_eV_per_Å": 5.11, "at_a_rise_of_Å": 0.6, "as_ZrO₂_comes_clear": {"angle_from_the_normal_deg": 17, "kinetic_energy_of_its_sideways_motion_eV": 0.09, "kinetic_energy_of_its_rotation_and_vibration_eV": 0.86, "kinetic_energy_of_the_slab_eV": 0.88, "largest_move_of_an_atom_of_the_slab_Å": 0.55}}, "least_energy_of_a_particle_that_could_give_the_kick": {"about": "By the kinematics of one elastic head-on collision, from the r²SCAN threshold. They hold only for one direct hit from behind the atom, as by an electron that has crossed a thin foil, and aren't thresholds for a plasma's ions.", "an_ion_eV": {"He": 75.9, "Ne": 20.6, "Ar": 14.4, "Kr": 12.2, "Xe": 12.6}, "an_electron_keV": 373.0}, "tests_of_the_method": {"The frozen removal energy in r²SCAN on a shifted 2×2 mesh": {"eV": 22.22, "difference_eV": 0.03, "difference_%": 0.1}}, "structure": {"about": "In Å, with atoms counted from 0.", "cell": [[10.255, 0.0, 0.0], [0.0, 10.464, 0.0], [0.0, 0.0, 24.1]], "symbols": ["O", "O", "O", "O", "O", "O", "O", "O", "Zr", "Zr", "Zr", "Zr", "Zr", "Zr", "Zr", "Zr", "O", "O", "O", "O", "O", "O", "O", "O", "O", "O", "O", "O", "Zr", "Zr", "Zr", "Zr", "O", "O", "O", "O", "O", "O", "O", "O", "Zr", "Zr", "Zr", "Zr", "O", "O", "Zr", "Zr", "Zr", "Zr", "O", "O", "O", "O", "O", "O", "O", "O", "O", "O", "O", "O", "O", "O", "Zr", "Zr", "Zr", "Zr", "O", "O", "O", "O", "O", "O", "O", "O", "Zr", "Zr", "Zr", "Zr", "O", "O", "Zr", "Zr", "Zr", "Zr", "O", "O", "O", "O", "O", "O", "O", "O", "O", "O"], "positions": [[4.068, 3.734, 2.0], [4.068, 8.966, 2.0], [9.196, 3.734, 2.0], [9.196, 8.966, 2.0], [1.314, 1.067, 2.239], [1.314, 6.299, 2.239], [6.441, 1.067, 2.239], [6.441, 6.299, 2.239], [2.827, 5.001, 2.896], [2.827, 10.234, 2.896], [7.954, 5.001, 2.896], [7.954, 10.234, 2.896], [0.121, 2.426, 3.085], [0.121, 7.658, 3.085], [5.249, 2.426, 3.085], [5.249, 7.658, 3.085], [1.55, 3.726, 3.686], [1.55, 8.958, 3.686], [6.678, 3.726, 3.686], [6.678, 8.958, 3.686], [3.697, 1.302, 3.989], [3.697, 6.534, 3.989], [8.824, 1.302, 3.989], [8.824, 6.534, 3.989], [3.964, 3.991, 4.581], [3.954, 9.221, 4.618], [0.929, 1.57, 4.968], [0.929, 6.81, 4.988], [2.52, 2.805, 5.481], [2.495, 8.065, 5.515], [4.822, 0.224, 5.826], [4.807, 5.451, 5.818], [1.236, 4.165, 6.332], [1.231, 9.396, 6.368], [3.262, 1.275, 6.714], [3.234, 6.525, 6.773], [3.656, 3.864, 7.138], [3.593, 9.072, 7.257], [0.556, 1.055, 7.669], [0.464, 6.244, 7.712], [2.125, 4.975, 8.104], [2.099, 10.233, 8.167], [4.508, 2.502, 8.496], [4.335, 7.586, 8.567], [0.652, 8.988, 9.05], [3.013, 1.306, 9.343], [2.014, 2.692, 10.805], [1.412, 8.168, 10.909], [4.139, 0.208, 11.014], [3.432, 5.638, 11.179], [2.67, 6.524, 9.459], [2.142, 4.289, 11.955], [6.109, 3.65, 9.046], [3.061, -1.253, 9.94], [3.438, 3.971, 9.748], [2.881, 1.305, 11.994], [5.367, 1.689, 10.435], [2.614, 7.134, 12.1], [5.079, 6.788, 10.477], [5.492, -0.972, 11.881], [9.091, 3.991, 4.581], [9.081, 9.221, 4.618], [6.057, 1.57, 4.968], [6.056, 6.81, 4.988], [7.648, 2.805, 5.481], [7.623, 8.065, 5.515], [9.95, 0.224, 5.826], [9.934, 5.451, 5.818], [6.364, 4.165, 6.332], [6.358, 9.396, 6.368], [8.39, 1.275, 6.714], [8.362, 6.525, 6.773], [8.784, 3.864, 7.138], [8.721, 9.072, 7.257], [5.684, 1.055, 7.669], [5.592, 6.244, 7.712], [7.252, 4.975, 8.104], [7.226, 10.233, 8.167], [9.636, 2.502, 8.496], [9.462, 7.586, 8.567], [5.779, 8.988, 9.05], [8.14, 1.306, 9.343], [7.141, 2.692, 10.805], [6.54, 8.168, 10.909], [9.266, 0.208, 11.014], [8.56, 5.638, 11.179], [7.798, 6.524, 9.459], [7.269, 4.289, 11.955], [11.237, 3.65, 9.046], [8.188, -1.253, 9.94], [8.565, 3.971, 9.748], [8.009, 1.306, 11.994], [10.495, 1.689, 10.435], [7.742, 7.134, 12.1], [10.206, 6.788, 10.477], [10.619, -0.972, 11.881]], "held_atoms": [0, 1, 2, 3, 4, 5, 6, 7, 8, 9, 10, 11, 12, 13, 14, 15, 16, 17, 18, 19, 20, 21, 22, 23], "kicked_atoms": [49], "direction_of_the_kick": [0, 0, 1], "moves_of_over_0.2_Å_by_the_end_of_the_trial_at_12.57_eV": {"O 33": [-0.07, -0.1, 0.2], "Zr 40": [0.1, 0.12, 0.16], "Zr 43": [0.16, 0.08, 0.23], "O 44": [-0.08, -0.03, 0.29], "Zr 46": [0.02, -0.13, -0.2], "Zr 47": [0.08, -0.21, -0.08], "Zr 49": [-0.48, 0.67, 5.18], "O 51": [1.89, 0.8, 5.12], "O 52": [-0.01, 0.06, 0.22], "O 53": [-0.06, 0.09, 0.18], "O 57": [-0.27, -1.45, 2.73], "O 58": [0.13, 0.32, 0.0], "O 59": [-0.09, 0.02, 0.36], "O 80": [-0.01, 0.39, 0.26], "Zr 82": [0.15, -0.23, 0.17], "Zr 83": [-0.01, 0.25, 0.23], "Zr 84": [0.25, -0.32, 0.04], "O 87": [0.42, -0.26, 0.24], "O 91": [0.13, -0.42, 0.02], "O 94": [0.08, -0.22, 0.16], "O 95": [0.23, -0.27, 0.19]}}, "run_times": ["r²SCAN relaxation in VASP (96 atoms): 898 s on 16 vCPUs (Intel Xeon).", "single point in VASP (r²SCAN), 10 runs (93 to 96 atoms): 238 to 2,553 s each on 16 vCPUs (AMD EPYC, Intel Xeon).", "single points of a free atom or molecule in VASP, in several spin states (r²SCAN), 7 runs (1 to 3 atoms): 95 to 1,186 s each on 16 vCPUs (AMD EPYC, Intel Xeon).", "a leg of a r²SCAN trajectory in VASP, 22 runs (96 atoms): 432 to 5,338 s each on 16 vCPUs (AMD EPYC, Intel Xeon).", "single points in VASP (r²SCAN, r²SCAN+rVV10, PBEsol, RPBE), 2 runs (95 to 96 atoms): 327 to 662 s each on 16 vCPUs (AMD EPYC).", "single points of a free atom or molecule in VASP, in several spin states (r²SCAN, r²SCAN+rVV10, PBEsol, RPBE) (1 atoms): 1,006 s on 16 vCPUs (AMD EPYC).", "r²SCAN single point in VASP, with Bader's charges by critic2 (96 atoms): 252 s on 16 vCPUs (AMD EPYC).", "single points in VASP (r²SCAN, HSE06), 2 runs (95 to 96 atoms): 1,075 to 4,116 s each on 16 vCPUs (AMD EPYC).", "single points of a free atom or molecule in VASP, in several spin states (r²SCAN, HSE06) (1 atoms): 779 s on 16 vCPUs (Intel Xeon)."]}